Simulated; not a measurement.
{"formula": "BiAlO3", "space_group": "I4/mcm", "property": "refractive index and optical absorption", "method": {"name": "r²SCAN with spin–orbit coupling, by independent particles, with the shift that would give HSE06's gap without the coupling, and without excitons, local fields or phonons", "program": "dft", "known_error": "In our tests it missed 15 measured gaps of compounds of Tl, Pb or Bi by 0.4 eV on average, mostly too low, and eight refractive indices were 4% too high."}, "notes": ["Each transition is smeared by 0.1 eV, which limits how well an onset is placed.", "The remaining notes are on the crystal's structure and ground state.", "With spin–orbit coupling a gap in r²SCAN is usually too narrow, so it needn't be nearer the real one than the gap without."], "caution": "The crystal's structure or ground state is in some doubt; see the notes after the results.", "structure": {"cell": {"a": 5.301, "c": 7.617}, "sites": [["Bi", "4b", 0, 0.5, 0.25], ["Al", "4c", 0, 0, 0], ["O", "4a", 0, 0, 0.25], ["O", "8h", 0.2045, 0.7045, 0]], "relaxed_in": "r²SCAN", "starting_structure": "a calculated one from the Open Quantum Materials Database"}, "values": {"refractive_index_at_long_wavelengths": 2.61, "electronic_permittivity": 6.82, "refractive_index_at_589_nm": 2.88, "refractive_index_at_589_nm_by_polarisation": {"across c": 2.91, "along c": 2.82}, "birefringence_at_long_wavelengths": 0.02, "birefringence_at_589_nm": 0.092, "abbe_number": null, "onset_of_direct_absorption_at_1_per_μm_eV": 2.25, "onset_above_band_gap_eV": 0.04, "onset_of_direct_absorption_at_10_per_μm_eV": 3.29, "direct_absorption_at_589_nm_per_μm": 0, "efficiency_of_an_ideal_solar_cell_0.5_μm_thick_by_direct_absorption_percent": 16.7}, "ground_state": {"method": "r²SCAN", "program": "dft", "energy_above_hull_meV_per_atom": 93, "magnetic_order": "none"}, "notes_on_the_results": {"notes": ["Every transition is moved up by 0.54 eV, which without the coupling would make the least direct gap 2.71 eV, as in HSE06. The coupling narrows r²SCAN's least direct gap by 0.46 eV, to 1.71 eV, which the shift makes 2.25 eV. It narrows r²SCAN's band gap by 0.44 eV, and the same change turns the 2.65 eV in HSE06 into 2.21 eV.", "Some polarisation reaches 1 per μm at 2.25 eV, and at 2.74 eV all of them do, a spread of 0.49 eV. By axis, it is first reached at 2.25 eV across c and 2.74 eV along c.", "Up to 9 eV, the mean ε₂, smoothed by 0.1 eV, has peaks of 9.5 at 4.9 eV and 8.1 at 7.5 eV.", "The mean index rises by 0.1726 from 656 to 486 nm, for an Abbe number of 10.9, which doesn't count, since the crystal absorbs at or near those wavelengths.", "Sunlight (AM1.5G) offers 10.4 mA/cm² above the band gap of 2.21 eV, of which a film 500 nm thick on a mirror, with no reflection at its front, absorbs 9.5. With only the radiative loss of a perfect absorber with that gap, a film's efficiency would be 16.7%.", "Without the coupling, by the same functional and shift, absorption would reach 1 per μm at 2.71 eV, which is 0.06 eV above its band gap of 2.65 eV; the spread between polarisations would be 0.76 eV; the index at 589 nm would be 2.62; a film's efficiency would be 8.0%.", "The remaining notes are on the crystal's structure and ground state.", "Another structure of this formula, one built by analogy with a form of BiGaO₃, in space group Pcca, lies 46 meV per atom below the crystal.", "Another structure of this formula, a measured one (COD 4002369) in space group R3c, lies 39 meV per atom below the crystal.", "Without spin–orbit coupling, a wide gap in r²SCAN of an oxide of Bi is typically within about 10% of the measured edge of absorption."]}, "run_times": {"this_property": ["r²SCAN single point (10 atoms, 72 k-points): 4 s on 4 vCPUs (AMD EPYC).", "HSE06 single point with band energies (10 atoms, 5×5×5 k-mesh, bands at 7 k-points): 9 s on 16 vCPUs (Intel Xeon).", "r²SCAN+SOC single point with band energies (10 atoms, 72 k-points, with a search for the band edges over many further k-points): 7 s on 16 vCPUs (AMD EPYC).", "r²SCAN+SOC single point with independent-particle optics (10 atoms, 6×6×6 k-mesh, 30×30×30 k-mesh for the optics, 124 bands): 8.4 min on 16 vCPUs (AMD EPYC).", "r²SCAN single point with independent-particle optics (10 atoms, 6×6×6 k-mesh, 30×30×30 k-mesh for the optics, 62 bands): 47 s on 16 vCPUs (AMD EPYC).", "r²SCAN single point with independent-particle optics (10 atoms, 144 k-points, 36-point k-mesh for the optics, 62 bands, k·p interpolation between the k-points): 21 s on 4 vCPUs (AMD EPYC).", "Together these used 2.5 vCPU-hours."]}}